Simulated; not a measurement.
{"formula": "NiSe", "space_group": "R3m", "property": "magnetic moments under pressure", "method": {"name": "r²SCAN, from cells of slightly less and more volume with the shape and atoms relaxed, at 0 K", "program": "dft", "known_error": "In our tests of r²SCAN on three strongly magnetic metals, the net moment's fall with pressure was within 12% of the measured one in two of them, but three times too small in YFe₂, and in 29 crystals whose d ln m/d ln V was 1 or more, another meta-GGA found no magnetic order in half, and typically differed by a factor of two in the rest."}, "notes": ["The remaining notes are on the crystal's structure and ground state.", "A real form can lie above another if it is made at high pressure or temperature. DFT can also misrank two forms, as r²SCAN puts rutile above anatase, and hcp Co above bcc.", "Without a U, r²SCAN can turn an insulating sulfide or selenide with moments into a metal, as r²SCAN did GaV₄S₈ in our tests, though most such metals had no gap in HSE06 either."], "caution": "The crystal's structure or ground state is in some doubt; see the notes after the results.", "values": {"log_moment_slope_with_log_volume": 8.99, "hydrostatic_bulk_modulus_GPa": 74.1}, "structure": {"cell": {"a": 9.99, "c": 3.344}, "sites": [["Ni", "9b", 0.0849, 0.9151, 0], ["Se", "9b", 0.2204, 0.7796, 0.1456]], "relaxed_in": "r²SCAN", "starting_structure": "a calculated one from the Materials Project"}, "ground_state": {"method": "r²SCAN", "program": "dft", "energy_above_hull_meV_per_atom": 12, "magnetic_order": "antiferromagnetic"}, "notes_on_the_results": {"notes": ["With 2% less and more volume (steps of 0.02 in ln V), and the shape and atoms relaxed, in the same magnetic order, the pressure changes by +1.49 and −1.47 GPa, which is a bulk modulus of 74.1 GPa. Each 1% of volume changes a by 0.35% and c by 0.30%.", "The integral of the spin density's size, which is 0.33 μB per atom, changes by −21.29% when squeezed and by +14.68% when stretched, so d ln m/d ln V is 8.99.", "The remaining notes are on the crystal's structure and ground state.", "The crystal lies 12 meV per atom above another structure of this formula, a measured one (COD 1538817) in space group P6_3/mmc.", "DFT often gives a metal weak moments that the real one lacks, so this one's may not be real."]}, "run_times": {"this_property": ["r²SCAN relaxation in a fixed cell, 9 runs (12 atoms, 8×8×8 k-mesh, spin-polarised): from 29 s (1 step) to 46 s (4 steps) on 16 vCPUs (AMD EPYC), summing to 5.5 min."]}}